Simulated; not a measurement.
{"formula": "Ti5Al2C2N", "space_group": "R-3m", "property": "relaxed structure and formation energy", "method": {"name": "r²SCAN", "program": "dft", "known_error": "On alloys and other crystals with few anions or none in our tests, it missed measured formation enthalpies by 0.05 eV per atom and volumes by 1.5% on average. Its competing phases and elements may have used one too. Put on one zero, their energies agreed within 0.13 meV per atom in nine of ten, but about one magnetic run in fifty ended in another state."}, "notes": ["A learned potential took the relaxation's first steps, and DFT finished it. No distortion of lower symmetry was looked for, except any that an order of spins or orbitals brings, so the crystal may be unstable against one.", "The hull is built from a list of measured and predicted phases of these elements, in the same method. Most of those were relaxed by a learned potential and then loosely by DFT, which in a few left the potential's cell as it was.", "In our tests the cohesive energies of 22 transition metals missed by 0.4 eV per atom on average, and a compound carries its elements' errors in proportion.", "The states at the Fermi level are averaged over about 0.1 eV.", "A label such as Ti1 counts that element's sites, in the structure's order.", "The formation energy is relative to ω-Ti (lower in r²SCAN than its usual form), fcc Al, graphite and N₂ molecules.", "Our list of phases has no other structure of this formula, so none was compared."], "values": {"formation_energy_eV_per_atom": -1.038, "energy_above_hull_meV_per_atom": 7, "cohesive_energy_eV_per_atom": 6.1, "band_gap_eV": 0.0, "states_at_fermi_level_per_eV_per_atom": 0.41, "unenhanced_sommerfeld_coefficient_mJ_per_K2_per_mol_of_atoms": 0.96, "density_g_per_cm3": 4.28, "volume_Å3_per_atom": 12.86, "magnetic_order": "none", "dimensions_of_bonding": 3, "is_polar": false, "nearest_neighbours_Å": {"Ti–C": 2.07, "Ti–N": 2.09, "Ti–Al": 2.84}, "neighbours": {"Ti1": "6 C at 2.18 Å and 12 Ti (6 at 2.96 and 6 at 3.04 Å) [TiC₆ octahedron]", "Ti2": "3 N at 2.09 Å, 3 Al at 2.84 Å and 9 Ti (3 at 2.86 and 6 at 3.04 Å)", "Ti3": "3 C at 2.07 Å, 3 Al at 2.88 Å and 9 Ti (3 at 2.96 and 6 at 3.04 Å)", "Al": "6 Ti (3 at 2.84 and 3 at 2.88 Å) and 6 Al at 3.04 Å [anticuboctahedron]", "C": "6 Ti (3 at 2.07 and 3 at 2.18 Å) [CTi₆ octahedron, angles 88 to 95°]", "N": "6 Ti at 2.09 Å [NTi₆ octahedron, angles 86 to 94°]"}, "lowest_mixture_of_other_formulas": [{"formula": "Ti3AlC2", "space_group": "P6_3/mmc", "share_of_atoms": 0.6, "formation_energy_eV_per_atom": -0.883, "structure_is_from": "the Materials Project"}, {"formula": "Ti2AlN", "space_group": "P6_3/mmc", "share_of_atoms": 0.4, "formation_energy_eV_per_atom": -1.288, "structure_is_from": "the Materials Project"}], "energy_above_that_mixture_meV_per_atom": 7}, "structure": {"cell": {"a": 3.043, "c": 48.107}, "sites": [["Ti", "3a", 0, 0, 0], ["Ti", "6c", 0, 0, 0.1901], ["Ti", "6c", 0, 0, 0.2838], ["Al", "6c", 0, 0, 0.0968], ["C", "6c", 0, 0, 0.3602], ["N", "3b", 0, 0, 0.5]], "relaxed_in": "r²SCAN", "before_relaxation": {"source": "a calculated one, made by putting other elements into a structure from the Materials Project or the Crystallography Open Database and relaxing it with the learned potential PET-OMat", "space_group": "R-3m", "cell": {"a": 3.053, "c": 48.311}, "sites": [["Ti", "3a", 0, 0, 0], ["Ti", "6c", 0, 0, 0.1902], ["Ti", "6c", 0, 0, 0.284], ["Al", "6c", 0, 0, 0.0967], ["C", "6c", 0, 0, 0.3602], ["N", "3b", 0, 0, 0.5]]}}, "notes_on_the_results": {"notes": ["Through its 6 C, Ti1 shares edges with 12 Ti, and corners with 6 Ti (Ti–C–Ti 175°). Through its 3 N, Ti2 shares edges with 3 Ti, and corners with 9 Ti (Ti–N–Ti 94 to 180°). Through its 3 C, Ti3 shares edges with 3 Ti, and corners with 9 Ti (Ti–C–Ti 95 to 175°). That count leaves out Al.", "No lower state came from starting with parallel or opposed spins."]}, "run_times": {"relaxation_and_ground_state": ["r²SCAN single point, 9 runs (10 atoms): from 8 s (361 k-points, light settings) to 21 s (361 k-points, spin-polarised, light settings) on 4 vCPUs (AMD EPYC), summing to 1.9 min.", "r²SCAN single point, 3 runs (20 atoms, spin-polarised, light settings): from 9 s (169 k-points) to 19 s (196 k-points) on 16 vCPUs (AMD EPYC), summing to 44 s.", "r²SCAN relaxation (10 atoms, 361 k-points, 5 steps): 11 s on 16 vCPUs (Intel Xeon).", "r²SCAN single point with band energies (10 atoms, 338 k-points, bands at 196 k-points): 9 s on 16 vCPUs (AMD EPYC).", "Together these used 25 vCPU-minutes."]}}